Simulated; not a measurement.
{"material": "amorphous SiO₂/largely crystalline HfO₂ with an oxide layer of Tc, at 10.9×10¹⁴ cations/cm²", "family": "thinner and thicker dipole layers between amorphous silica and largely crystalline hafnia", "design": {"dopant": "Tc", "codopant": null, "share": 50, "cations": 12}, "added_cations_1e14_per_cm2": {"Tc": 10.88}, "method": "Learned potentials made this structure. NEP89 quenched the two films, and PET-MAD relaxed them, and then, with every mass set to 25 u, melted the middle of the stack at 5000 K, held it at 3200 K for 4.5 ps, cooled it to 1400 K in 9 ps and then to 100 K, and relaxed it. r²SCAN at 500 eV (PAW, Γ point, dipole correction) then relaxed it for up to 12 steps, towards 0.12 eV/Å. Atoms tagged 0 stayed where the potentials put them, and those tagged 2 moved as one body. The undoped stacks' and crystalline oxides' values were calculated beforehand in the DFT code, with the same PAW files. A threshold shift is the vacuum step of a blank, which is the same stack with a layer of HfO₂, less this stack's. In trials with Tc alone, at eight cations a cell, no chain of bonds joined the silica to the hafnia in 8 of 11 cells. The shift of such a cell is that of two separate faces with the oxide between them, and not of a bonded gate stack. The blank's layer has as many cations as this one. What HSE06 adds to the blank is taken from a blank with eight. No cell was tested for whether bonds still join the silica to the hafnia.", "check_against_measurements": "At this dose the method failed its check. With La, Al and Y, mean shifts from the blank were 0.37 V off, where predicting no shift gives 0.29, though the three came out in the measured order. From the stack with no layer, which wasn't the check's zero, they were 0.20 V off. The measured values were interpolated or scaled from other doses, and the other elements and quantities are unchecked at this one. No measured shift was compared for Tc.", "limits": "There is no silicon channel, gate metal or fixed charge, and the layer was put at the interface by hand. The potentials have no explicit long-range electrostatics. PET-MAD's energies favour large dipoles more than r²SCAN's do, so it probably exaggerates differences between layers. The slab's free faces can set its gap. The melt's height is fixed by an assumed volume for each oxide, which the added thickness mostly repeats.", "note": "This is one small glass. Its step scatters from glass to glass by 0.6 to 1.2 V, depending on the layer, so only the mean of many is a prediction. A state's shares are as the DFT code divides it among the atoms, and another division would give other shares.", "zero_of_the_shifts": "The blank only adds HfO₂ to HfO₂, which should shift nothing, yet its vacuum step lies 0.41 ± 0.05 V from that of the stack with no layer, for an unknown cause. So the zero of these shifts is unsure by about that much, and those from the blank were mostly more negative than the measured ones.", "r2SCAN": {"vacuum_step_hafnia_less_silica_eV": -0.347, "slab_gap_eV": 1.271, "highest_filled_state_shares": {"O": 0.93, "Si": 0.0, "Hf": 0.05, "Tc": 0.02}, "lowest_empty_state_shares": {"O": 0.5, "Si": 0.0, "Hf": 0.01, "Tc": 0.49}, "threshold_shift_V": -0.905, "largest_force_left_eV_per_angstrom": 0.849, "dopants": {"Tc": {"effective_coordination_number": 3.91, "oxygen_bond_angstrom": 1.718, "share_of_its_oxygens_on_Si": 0.04, "share_of_its_oxygens_on_Hf": 0.38}}, "Si_O_Si_bridges": 47, "oxygens_on_one_Si": 2, "O_O_bonds": 0}, "structure_from_the_learned_potentials": {"cell_angstrom": [10.5, 10.5, 35.0], "elements": "O O O O Si O O Si Si Si O O Si O O O O Si Si O O O O O Si Si O Si O O O O O Si Si Si O Si Si Si Si O O O O O O Si O O O O O O O O O O Si Si Si O O Si O O Si O O O Si O O O Hf O O Hf O O O Hf O O Hf O Hf Hf O O O O Hf Hf Hf O O O Hf Hf O O O O O O O Hf Hf Hf Hf O O Hf Hf O O O O Hf O O Hf Hf O Hf O Hf O O O Hf O O O O O O Hf O O O O O O O O O O O O O Tc O O O O O Tc Tc O O O O O O O O O Tc O O O O O O O Tc Tc O Tc O O O O Tc O O Tc Tc O O O Tc O O O Tc", "tags": "010010111110011101101110100110101000000001110010011010100001000001101110212112121222212221121112211222222211111112221111121121121212121222221211111111111111111111111111111111111111111111111111111111", "positions_angstrom": [[6.782, 2.084, 7.282], [9.229, 8.489, 10.323], [2.41, 1.189, 8.08], [6.141, 0.869, 5.043], [1.096, 7.436, 11.442], [6.708, 7.78, 6.311], [5.11, 7.466, 12.035], [9.999, 9.732, 11.011], [10.318, 5.3, 9.578], [6.389, 8.34, 11.591], [2.454, 3.242, 11.75], [4.824, 8.987, 5.164], [7.979, 6.825, 6.729], [4.959, 2.124, 11.76], [4.44, 6.146, 9.821], [0.769, 6.472, 10.176], [10.348, 5.186, 7.964], [2.49, 0.423, 9.498], [8.316, 7.368, 9.631], [9.706, 1.882, 7.685], [1.459, 1.325, 10.381], [7.638, 7.968, 12.578], [8.811, 5.843, 10.003], [5.014, 4.557, 7.48], [5.263, 0.74, 10.911], [10.426, 5.354, 6.349], [1.465, 5.712, 5.897], [1.064, 2.73, 11.094], [2.186, 9.397, 9.046], [2.702, 5.34, 8.175], [0.302, 3.857, 10.194], [10.083, 3.88, 5.793], [2.391, 10.431, 16.856], [9.359, 0.531, 8.519], [7.016, 2.098, 5.67], [4.957, 0.007, 5.771], [5.346, 5.989, 5.221], [6.513, 0.741, 8.14], [1.21, 9.049, 7.803], [5.143, 7.518, 5.831], [9.977, 2.309, 6.139], [6.819, 7.773, 10.115], [9.472, 9.799, 12.553], [10.392, 7.269, 12.578], [9.336, 6.486, 5.854], [7.905, 10.429, 8.158], [3.842, 0.272, 10.332], [2.366, 6.455, 7.048], [0.948, 1.643, 5.804], [5.987, 9.945, 11.625], [6.172, 1.162, 9.647], [7.331, 5.355, 6.918], [0.999, 9.067, 11.17], [8.602, 1.874, 5.33], [4.086, 3.564, 9.723], [1.222, 7.476, 7.593], [6.362, 3.542, 5.27], [3.753, 7.246, 6.694], [2.174, 0.802, 6.484], [4.105, 6.357, 11.421], [5.979, 4.816, 6.199], [10.334, 9.829, 8.078], [5.356, 10.391, 7.368], [4.13, 4.898, 8.796], [1.809, 9.721, 6.456], [2.615, 6.95, 11.794], [4.022, 3.417, 11.358], [3.577, 0.885, 5.663], [9.553, 0.556, 10.155], [4.42, 4.852, 12.016], [9.174, 8.274, 13.066], [8.545, 7.534, 8.049], [7.653, 5.521, 28.131], [8.398, 5.365, 14.427], [2.401, 6.64, 28.427], [2.51, 6.663, 26.292], [10.352, 2.329, 23.682], [9.403, 1.389, 28.429], [0.77, 1.572, 21.087], [7.651, 8.048, 27.939], [4.113, 0.086, 24.983], [4.151, 4.057, 29.527], [4.143, 2.8, 27.944], [5.902, 8.013, 29.89], [2.401, 1.392, 28.429], [8.945, 9.43, 25.761], [5.903, 6.639, 28.422], [4.151, 9.306, 29.525], [2.404, 5.206, 29.957], [7.538, 9.76, 17.025], [5.529, 5.622, 22.867], [0.648, 8.047, 27.941], [7.76, 7.685, 25.731], [6.571, 2.1, 22.686], [4.379, 8.609, 25.855], [5.905, 5.205, 29.951], [0.65, 2.798, 27.946], [2.4, 1.877, 26.249], [4.971, 6.113, 19.03], [5.902, 1.39, 28.427], [9.402, 2.762, 29.899], [2.399, 8.014, 29.897], [5.902, 10.454, 29.954], [2.403, 10.456, 29.955], [4.151, 0.275, 28.135], [7.651, 2.797, 27.943], [5.005, 2.584, 23.791], [4.367, 2.55, 25.651], [7.532, 0.473, 25.336], [0.324, 8.617, 25.936], [4.005, 6.698, 21.986], [7.633, 2.535, 24.482], [5.115, 1.466, 17.971], [0.651, 9.302, 29.526], [7.652, 9.302, 29.524], [9.402, 10.452, 29.955], [9.219, 1.505, 26.328], [5.959, 1.408, 26.333], [5.766, 6.96, 26.328], [7.061, 5.631, 21.482], [9.519, 7.011, 26.395], [7.652, 0.272, 28.137], [5.388, 5.573, 24.883], [7.813, 3.776, 25.964], [9.401, 8.011, 29.893], [0.376, 2.489, 25.731], [0.671, 7.655, 21.919], [7.653, 4.056, 29.524], [3.594, 4.589, 25.08], [9.401, 5.205, 29.953], [0.607, 4.236, 14.523], [0.652, 4.054, 29.53], [5.742, 4.033, 26.138], [5.901, 2.765, 29.895], [5.676, 7.002, 20.773], [0.652, 0.271, 28.136], [0.654, 5.52, 28.137], [2.4, 2.764, 29.901], [9.404, 6.638, 28.424], [4.143, 8.05, 27.941], [4.139, 7.324, 24.301], [4.151, 5.523, 28.136], [7.457, 5.627, 24.997], [4.386, 5.804, 16.965], [9.716, 4.054, 26.108], [7.044, 5.271, 19.451], [8.808, 8.383, 19.05], [0.057, 2.398, 12.334], [6.332, 9.256, 25.638], [8.613, 6.442, 16.948], [6.696, 10.009, 19.657], [9.038, 2.454, 14.77], [7.319, 8.953, 18.497], [6.17, 7.599, 18.2], [3.494, 7.748, 18.549], [2.373, 9.207, 25.97], [1.128, 1.579, 14.899], [2.403, 1.706, 23.725], [7.942, 3.914, 18.516], [3.664, 6.89, 15.812], [2.946, 2.36, 19.401], [7.345, 3.824, 21.95], [3.28, 8.479, 21.283], [3.543, 5.727, 20.383], [8.681, 6.795, 21.37], [0.847, 7.244, 24.488], [3.779, 6.185, 14.31], [2.228, 9.585, 23.21], [5.012, 4.025, 18.847], [8.093, 6.712, 15.374], [3.835, 10.399, 19.445], [0.667, 0.199, 25.151], [6.427, 7.005, 15.363], [9.598, 4.094, 18.702], [7.042, 0.32, 23.463], [10.127, 5.314, 23.035], [8.531, 1.615, 21.548], [0.082, 2.679, 14.167], [2.93, 9.006, 19.641], [4.266, 8.624, 15.713], [4.613, 2.362, 19.298], [10.101, 10.193, 22.696], [1.155, 4.483, 25.008], [4.015, 0.882, 14.8], [7.532, 2.403, 19.115], [3.128, 10.085, 15.382], [2.447, 5.781, 22.999], [8.771, 7.763, 23.825], [2.133, 5.821, 24.747], [10.075, 1.317, 22.24], [5.355, 1.965, 20.866], [1.306, 9.334, 19.437], [9.082, 8.127, 14.688], [9.863, 6.936, 22.689], [7.516, 3.93, 16.891], [2.021, 9.532, 14.235], [2.032, 6.991, 16.142], [2.366, 0.169, 24.467]]}, "structure_after_r2SCAN": {"cell_angstrom": [10.5, 10.5, 35.0], "elements": "O O O O Si O O Si Si Si O O Si O O O O Si Si O O O O O Si Si O Si O O O O O Si Si Si O Si Si Si Si O O O O O O Si O O O O O O O O O O Si Si Si O O Si O O Si O O O Si O O O Hf O O Hf O O O Hf O O Hf O Hf Hf O O O O Hf Hf Hf O O O Hf Hf O O O O O O O Hf Hf Hf Hf O O Hf Hf O O O O Hf O O Hf Hf O Hf O Hf O O O Hf O O O O O O Hf O O O O O O O O O O O O O Tc O O O O O Tc Tc O O O O O O O O O Tc O O O O O O O Tc Tc O Tc O O O O Tc O O Tc Tc O O O Tc O O O Tc", "tags": "010010111110011101101110100110101000000001110010011010100001000001101110212112121222212221121112211222222211111112221111121121121212121222221211111111111111111111111111111111111111111111111111111111", "positions_angstrom": [[6.782, 2.084, 7.282], [9.213, 8.474, 10.315], [2.41, 1.189, 8.08], [6.141, 0.869, 5.043], [1.071, 7.412, 11.476], [6.708, 7.78, 6.311], [5.088, 7.452, 12.049], [9.974, 9.702, 11.028], [10.305, 5.292, 9.582], [6.373, 8.322, 11.604], [2.441, 3.237, 11.738], [4.824, 8.987, 5.164], [7.979, 6.825, 6.729], [4.941, 2.114, 11.758], [4.424, 6.145, 9.827], [0.754, 6.454, 10.197], [10.348, 5.186, 7.964], [2.486, 0.42, 9.498], [8.302, 7.354, 9.632], [9.706, 1.882, 7.685], [1.45, 1.322, 10.367], [7.612, 7.953, 12.597], [8.794, 5.828, 9.99], [5.014, 4.557, 7.48], [5.256, 0.731, 10.912], [10.426, 5.354, 6.349], [1.465, 5.712, 5.897], [1.051, 2.72, 11.086], [2.182, 9.394, 9.048], [2.702, 5.34, 8.175], [0.278, 3.844, 10.193], [10.083, 3.88, 5.793], [1.895, 9.916, 16.896], [9.359, 0.531, 8.519], [7.016, 2.098, 5.67], [4.957, 0.007, 5.771], [5.346, 5.989, 5.221], [6.513, 0.741, 8.14], [1.21, 9.049, 7.803], [5.143, 7.518, 5.831], [9.977, 2.309, 6.139], [6.806, 7.75, 10.126], [9.451, 9.763, 12.572], [10.353, 7.245, 12.594], [9.336, 6.486, 5.854], [7.905, 10.429, 8.158], [3.836, 0.268, 10.328], [2.366, 6.455, 7.048], [0.948, 1.643, 5.804], [5.976, 9.928, 11.61], [6.162, 1.157, 9.644], [7.331, 5.355, 6.918], [0.979, 9.041, 11.18], [8.602, 1.874, 5.33], [4.082, 3.568, 9.725], [1.222, 7.476, 7.593], [6.362, 3.542, 5.27], [3.753, 7.246, 6.694], [2.174, 0.802, 6.484], [4.085, 6.347, 11.43], [5.979, 4.816, 6.199], [10.334, 9.829, 8.078], [5.356, 10.391, 7.368], [4.13, 4.898, 8.796], [1.809, 9.721, 6.456], [2.592, 6.914, 11.826], [4.012, 3.413, 11.361], [3.577, 0.885, 5.663], [9.549, 0.531, 10.16], [4.397, 4.847, 12.03], [9.14, 8.245, 13.116], [8.545, 7.534, 8.049], [8.023, 5.269, 29.06], [8.457, 5.322, 14.69], [2.771, 6.388, 29.357], [2.874, 6.355, 27.244], [10.736, 2.053, 24.609], [9.773, 1.136, 29.358], [1.04, 1.265, 21.986], [8.02, 7.795, 28.868], [4.497, -0.198, 25.923], [4.521, 3.804, 30.457], [4.513, 2.548, 28.874], [6.271, 7.761, 30.82], [2.77, 1.139, 29.358], [9.314, 9.169, 26.67], [6.273, 6.387, 29.352], [4.52, 9.053, 30.455], [2.774, 4.954, 30.887], [7.633, 9.145, 17.597], [5.82, 5.653, 23.664], [1.018, 7.794, 28.871], [8.127, 7.44, 26.673], [6.948, 1.878, 23.67], [4.739, 8.357, 26.813], [6.274, 4.952, 30.88], [1.019, 2.545, 28.876], [2.768, 1.636, 27.132], [4.835, 5.809, 19.847], [6.272, 1.137, 29.357], [9.772, 2.509, 30.828], [2.769, 7.761, 30.826], [6.271, 10.201, 30.883], [2.772, 10.203, 30.884], [4.521, 0.022, 29.065], [8.021, 2.545, 28.873], [5.355, 2.373, 24.72], [4.737, 2.339, 26.585], [7.907, 0.222, 26.29], [0.706, 8.377, 26.87], [4.209, 6.697, 22.817], [8.015, 2.328, 25.414], [5.109, 1.18, 19.06], [1.021, 9.05, 30.455], [8.022, 9.049, 30.454], [9.772, 10.2, 30.885], [9.621, 1.235, 27.252], [6.329, 1.193, 27.261], [6.117, 6.697, 27.231], [7.217, 5.395, 22.156], [9.881, 6.765, 27.32], [8.022, 0.02, 29.066], [5.768, 5.372, 25.702], [8.159, 3.574, 26.901], [9.77, 7.758, 30.823], [0.738, 2.253, 26.657], [0.929, 7.328, 22.882], [8.023, 3.803, 30.453], [3.99, 4.384, 25.949], [9.77, 4.952, 30.882], [0.744, 4.051, 14.567], [1.022, 3.801, 30.46], [6.1, 3.833, 27.022], [6.27, 2.512, 30.825], [5.772, 6.732, 21.419], [1.022, 0.018, 29.065], [1.023, 5.267, 29.066], [2.77, 2.512, 30.83], [9.773, 6.386, 29.353], [4.513, 7.797, 28.871], [4.418, 7.073, 25.265], [4.52, 5.271, 29.066], [7.819, 5.404, 25.886], [4.268, 5.178, 17.757], [10.078, 3.808, 27.027], [7.264, 5.039, 20.118], [8.498, 7.78, 19.849], [0.053, 2.364, 12.333], [6.704, 9.013, 26.591], [8.83, 6.496, 17.14], [6.418, 9.547, 20.069], [9.225, 2.222, 14.884], [7.153, 8.42, 19.055], [5.974, 7.109, 18.697], [3.293, 7.223, 19.193], [2.744, 8.929, 26.93], [1.336, 1.388, 14.743], [2.783, 1.334, 24.536], [8.012, 3.834, 18.956], [3.363, 5.956, 16.503], [3.215, 1.906, 20.837], [7.45, 3.645, 22.795], [3.497, 8.404, 21.795], [3.531, 5.645, 21.353], [8.935, 6.379, 22.3], [1.227, 6.974, 25.438], [3.709, 5.19, 15.067], [2.741, 9.146, 24.157], [5.091, 3.765, 20.07], [8.179, 6.696, 15.609], [3.109, 9.984, 19.522], [1.06, -0.129, 26.006], [6.516, 6.941, 15.704], [9.663, 4.099, 18.802], [7.429, 0.08, 24.422], [10.451, 5.006, 24.059], [8.847, 1.498, 22.502], [0.212, 2.506, 14.179], [2.693, 8.531, 20.224], [3.686, 7.752, 16.276], [4.83, 2.046, 20.457], [10.343, 9.938, 23.593], [1.564, 4.224, 25.95], [3.99, -0.094, 15.18], [7.756, 2.272, 19.531], [2.825, 9.304, 15.655], [2.808, 5.572, 23.909], [9.124, 7.518, 24.736], [2.514, 5.589, 25.656], [10.377, 1.066, 23.17], [5.78, 1.512, 21.834], [1.017, 8.443, 20.367], [9.049, 8.1, 14.736], [10.117, 6.583, 23.618], [7.239, 4.016, 17.466], [1.848, 8.876, 14.351], [1.738, 5.728, 16.793], [2.768, -0.161, 25.34]]}, "run_times": ["melt and quench of 2 cells with the learned potential PET-MAD, 64 runs (198 atoms): 2,517 to 8,341 s each on 4 vCPUs (AMD EPYC, Intel Xeon).", "r²SCAN relaxation, 91 runs (198 atoms): 390 to 1,770 s each on 16 vCPUs (AMD EPYC, Intel Xeon).", "HSE06 single point (198 atoms): 1,706 s on 16 vCPUs (AMD EPYC).", "r²SCAN relaxation, 2 runs (198 atoms): 1,779 to 1,845 s each on 16 vCPUs (AMD EPYC, Intel Xeon)."]}